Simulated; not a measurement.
{"formula": "BiAlO3", "space_group": "R3c", "property": "refractive index and optical absorption", "method": {"name": "r²SCAN by independent particles, moved to HSE06's gap, without excitons, local fields, phonons or spin–orbit coupling", "program": "dft", "known_error": "In our tests on 54 crystals with direct gaps over 1.2 eV, it missed the refractive index measured below the gap by 3% on average, while Abbe numbers were about a quarter too high, and absorption near the edge was often only half the measured."}, "notes": ["The onsets share the error of HSE06's gap. In our tests on 56 compounds of Tl, Pb or Bi, HSE06 without spin–orbit coupling missed the measured gap by 0.5 eV on average, and was usually too wide.", "Coordinates of k are in the reciprocal axes of the conventional cell.", "The remaining notes are on the crystal's structure and ground state.", "The measured crystal that matches it was made under high pressure, and may be only metastable at normal pressure.", "A real form can lie above another if it is made at high pressure or temperature. DFT can also misrank two forms, as r²SCAN puts rutile above anatase, and hcp Co above bcc.", "With spin–orbit coupling a gap in r²SCAN is usually too narrow, so it needn't be nearer the real one than the gap without."], "caution": "Some of these results are doubtful; see the notes after them.", "values": {"refractive_index_at_long_wavelengths": 2.29, "electronic_permittivity": 5.23, "refractive_index_at_589_nm": 2.36, "refractive_index_at_589_nm_by_polarisation": {"across c": 2.38, "along c": 2.32}, "birefringence_at_long_wavelengths": 0.046, "birefringence_at_589_nm": 0.06, "abbe_number": 23, "onset_of_direct_absorption_at_1_per_μm_eV": 4.14, "onset_above_band_gap_eV": 0.0, "onset_of_direct_absorption_at_10_per_μm_eV": 4.56, "direct_absorption_at_589_nm_per_μm": 0, "efficiency_of_an_ideal_solar_cell_0.5_μm_thick_by_direct_absorption_percent": 0.0}, "structure": {"cell": {"a": 5.373, "c": 13.357}, "sites": [["Bi", "6a", 0, 0, 0], ["Al", "6a", 0, 0, 0.2241], ["O", "18b", 0.1353, 0.3445, 0.295]], "relaxed_in": "r²SCAN", "starting_structure": "a measured one from the Crystallography Open Database"}, "ground_state": {"method": "r²SCAN", "program": "dft", "energy_above_hull_meV_per_atom": 53, "magnetic_order": "none"}, "notes_on_the_results": {"notes": ["Every transition is moved up by 0.61 eV, which makes the least direct gap 4.14 eV, as in HSE06. That is also its band gap.", "The transition across r²SCAN's least direct gap, at the zone-boundary point k = (0, 0.5, 1), is allowed: its Kane energy 2|p|²/m is 3.2 eV, as a mean over polarisations (3.6 across c and 2.3 along c).", "Up to 11 eV, the mean ε₂, smoothed, has peaks of 7.0 at 5.5 eV and 9.9 at 6.9 eV.", "Spin–orbit coupling, which is left out, narrows the least direct gap by 0.42 eV, and may move the onsets by as much.", "The remaining notes are on the crystal's structure and ground state.", "Another structure of this formula, one built by analogy with a form of BiGaO₃, in space group Pcca, lies 7 meV per atom below the crystal.", "Without spin–orbit coupling, a wide gap in r²SCAN of an oxide of Bi is typically within about 10% of the measured edge of absorption."]}, "run_times": {"this_property": ["HSE06 single point with band energies (10 atoms, 4×4×4 k-mesh, bands at 1 k-point): 19 s on 16 vCPUs (Intel Xeon).", "r²SCAN single point with independent-particle optics, 2 runs (10 atoms, 196 k-points): 11 s (1 k-point for the optics, 17 empty bands) and 87 s (27 empty bands) on 4 vCPUs.", "Together these used 12 vCPU-minutes."]}}